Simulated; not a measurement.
{"formula": "K2Ca3Si3O10", "space_group": "P-1", "property": "band gap", "method": {"name": "HSE06, without phonons or spin–orbit coupling, but for the values that name the coupling", "program": "dft"}, "notes": ["Coordinates of k are in the reciprocal axes of the conventional cell."], "values": {"band_gap_eV": 5.85, "gap_type": "indirect", "valence_top_at": "zone-boundary point k = (0, 0.5, 0.5)", "conduction_bottom_at": "Γ", "least_direct_gap_eV": 6.02, "least_direct_gap_at": "Γ", "band_gap_with_spin_orbit_eV": 5.85}, "structure": {"cell": {"a": 5.665, "b": 7.39, "c": 11.895, "alpha": 85.73, "beta": 80.53, "gamma": 88.41}, "sites": [["K", "2i", 0.1687, 0.4411, 0.3507], ["K", "2i", 0.2787, 0.5401, 0.875], ["Ca", "2i", 0.1726, 0.9713, 0.3609], ["Ca", "2i", 0.2093, 0.7447, 0.1251], ["Ca", "2i", 0.2696, 0.0039, 0.8427], ["Si", "2i", 0.2468, 0.2291, 0.0796], ["Si", "2i", 0.3406, 0.313, 0.6498], ["Si", "2i", 0.362, 0.7548, 0.59], ["O", "2i", 0.0812, 0.2386, 0.7043], ["O", "2i", 0.1068, 0.2164, 0.9697], ["O", "2i", 0.12, 0.8316, 0.5499], ["O", "2i", 0.1294, 0.07, 0.1751], ["O", "2i", 0.2123, 0.4333, 0.125], ["O", "2i", 0.3247, 0.537, 0.6356], ["O", "2i", 0.4198, 0.2457, 0.5208], ["O", "2i", 0.4647, 0.8537, 0.6862], ["O", "2i", 0.4641, 0.7504, 0.2693], ["O", "2i", 0.4666, 0.8113, 0.9604]], "relaxed_in": "r²SCAN", "starting_structure": "a measured one from the Crystallography Open Database"}, "ground_state": {"method": "r²SCAN", "program": "dft", "energy_above_hull_meV_per_atom": 0, "band_gap_eV": 4.83, "magnetic_order": "none"}, "notes_on_the_results": {"notes": ["Spin–orbit coupling doesn't change the gap in r²SCAN on this structure, and so is taken not to change HSE06's."], "on_the_method": {"known_error": "In our tests on crystals other than halides to which it gave 4 to 6 eV, HSE06 missed 14 measured band gaps by 0.4 eV on average, nearly always too narrow, and 28 edges of absorption by as much, either way."}}, "run_times": {"this_property": ["HSE06 single point with band energies (36 atoms, 12 k-points, bands at 4 k-points): 49 s on 16 vCPUs (AMD EPYC).", "r²SCAN+SOC single point with band energies (36 atoms, 24 k-points, with a search for the band edges over many further k-points): 57 s on 16 vCPUs (AMD EPYC).", "Together these used 28 vCPU-minutes.", "Of these, the runs added for a study of the band edges with spin–orbit coupling (methods run: r²SCAN+SOC) used 15 vCPU-minutes.", "A calculation may also rest on runs that weren't added for it."]}}